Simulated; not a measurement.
{"formula": "Al4TiO8", "space_group": "C2/m", "property": "point defect", "of": {"defect": "Si on Al's site", "site": ["Al", "4i", 0.4631, 0, 0.2892]}, "method": {"name": "r²SCAN supercell at one k-point, searched from several starting structures in PBEsol, relaxed in VASP, given its energies by single points in our DFT code, corrected for its size, and set against HSE06's band edges", "program": "VASP 6.6.1 for the supercells' structures, with our DFT code for their energies, our DFT code for the band edges and the permittivity, and pydefect 0.10.1 for the correction", "known_error": "Twenty donors' levels were 0.15 eV from measured ones on average, but the seven deeper than 0.1 eV were 0.4 off and the worst 1.4; formation energies were 0.5 eV off for Schottky and Frenkel pairs, nearly all in halides, and a like calculation of neutral oxygen vacancies was 0.8 eV off. All those tests but the oxygen vacancies' had VASP's energies for the supercells, and not our DFT code's. The cells weren't relaxed again in our DFT code, which would usually change the energies only slightly. A capture's relaxation and emission peak are more sensitive to that."}, "notes": ["Charges from +1 to −1 were calculated, in a supercell of 104 atoms whose images lie 11.0 Å apart. There, at one mean-value k-point, away from Γ, VASP relaxed eleven defect structures with PBEsol, and then, with r²SCAN, the best at each charge that the defect held. A relaxation stops, often at its first step in the second functional, once it is predicted to gain under 4 meV more in the first or 8 meV in the second, and that gain is counted. One that runs out of steps may have up to 50 meV left. The size correction (after Kumagai and Oba) uses a static permittivity of 8 to 43 by axis. Of two sites it is on the one that is lowest at a charge of +1, by 0.35 eV in PBEsol. Its other charges were started only there, and on another site its levels may differ.", "Only the nearest neighbours are listed, so longer bonds may be left out. In such a compound of Ti, HSE06's gap may be too wide as well as too narrow, and the levels' depths err with it. The edges' error also passes into the formation energies of charged states, and of those with a shallow or localised carrier.", "The remaining notes are on the crystal's structure and ground state.", "The gap in r²SCAN is typically 20 to 30% too narrow, by our tests."], "caution": "Some of these results are doubtful; see the notes after them.", "structure": {"cell": {"a": 11.724, "b": 2.935, "c": 9.248, "beta": 123.82}, "sites": [["Al", "4i", 0.238, 0, 0.6323], ["Al", "4i", 0.4631, 0, 0.2892], ["Ti", "2a", 0, 0, 0], ["O", "4i", 0.1047, 0, 0.6846], ["O", "4i", 0.1702, 0, 0.2259], ["O", "4i", 0.3564, 0, 0.5435], ["O", "4i", 0.439, 0, 0.0834]], "relaxed_in": "r²SCAN", "starting_structure": "a calculated one, made by putting other elements into a structure from the Materials Project or the Crystallography Open Database and relaxing it with the learned potential PET-OMat"}, "values": {"host_band_gap_eV": 4.17, "stable_charges": [1, 0], "further_charges_may_be_stable": true, "transition_levels": [{"charges": "+1/0", "above_valence_band_eV": 3.18, "below_conduction_band_eV": 0.99, "kind": "electron localised at the defect"}], "formation_energy_with_fermi_level_at_valence_band_top_eV": {"+1": -3.47, "0": -0.29}, "formation_energy_with_fermi_level_in_mid_gap_eV": -1.38, "growth_for_these_energies": {"favours_the_defect": "most", "chemical_potentials_from_elements_at_0_K_eV": {"Si": -1.11, "Al": -2.27}, "in_equilibrium_with": ["the phases into which the crystal would decompose, in its place", "solid Al₂O₃ from the Materials Project", "solid TiO₂ from the Materials Project", "solid Ti₅O₉", "solid Al₂SiO₅ from the Materials Project"]}, "unpaired_electrons": {"+1": 0, "0": 1}, "capture_of_a_carrier": {"charge_before": 0, "captures": "hole", "zero_phonon_line_eV": 3.18, "relaxation_energy_eV": 0.81, "mean_phonon_energy_meV": 90, "huang_rhys_factor": 9.1, "classical_barrier_to_nonradiative_capture_eV": 1.72, "emission_peak_if_radiative_eV": 2.37, "emission_width_at_300_K_eV": 0.66}}, "ground_state": {"method": "r²SCAN", "program": "our DFT code", "energy_above_hull_meV_per_atom": 21, "magnetic_order": "none"}, "notes_on_the_results": {"notes": ["Its formation energy is below zero at every Fermi level, so either the crystal takes up this defect in bulk, or a competing phase that would limit it isn't listed.", "Aligned by the mean electrostatic potential, HSE06's valence-band top lies 0.84 eV below r²SCAN's, and its conduction-band bottom 0.45 eV above r²SCAN's, whose gap is 2.88 eV with the supercell's settings. Unless it is said below, a deep level stays put while those edges move, so its depth changes by that edge's shift.", "The formation energies and levels are from single points in our DFT code with r²SCAN, at the same k-point, on the structures that VASP relaxed: the perfect cell's and the defect's at charges of +1 and 0, and also as the trapped electron distorts it. The elements' energies are our DFT code's too, as the chemical potentials are. The structures, the spins, the orbitals that decide which states count and the relaxation that follows a capture are VASP's. So are r²SCAN's own gap and band edges above, and the energy by which the perfect crystal traps a carrier, which therefore compares only roughly with the energies here.", "At the level (+1/0) the electron is localised on and around one Ti (one with 6 O neighbours). Its energy is taken from the orbital that it fills, in the distorted cell with that orbital empty, since r²SCAN would spread it out, and moves with the conduction-band bottom from r²SCAN to HSE06. It isn't known whether the defect can turn negative, since no starting structure put a second electron into the first one's distortion.", "At a charge of +1, it has 4 O at 1.63 to 1.67 Å, where Al had 4 O at 1.75 to 1.80 Å. At a charge of 0 the defect has the localised electron. 51% of its orbital is on one Ti, with 35% in all on two more Ti nearby. The first Ti's 6 bonds to O, of 1.92 to 2.00 Å, lengthen by between 0.02 and 0.07 Å.", "These energies put the crystal 21 meV per atom above its competing phases of other formulas, which is within the functional's error, so it is taken as level with them, which narrows the chemical potentials' range or fixes them.", "At a charge of 0 the defect can capture a hole from the valence-band top, which frees 3.18 eV. The atoms then move, by 0.9 amu^½ Å in mass-weighted distance, and give 0.81 eV to phonons, so the emission peaks at 2.37 eV. Of that relaxation, 0.41 eV is the correction for the cell's size, mostly for the ions' polarisation beyond it. The motion and its forces are only those within the cell. By the forces that set off that motion, the phonons' mean energy is 90 meV, and so the Huang–Rhys factor is 9.1. That makes the band 0.64 eV wide at half its height in the cold, and 0.66 eV at 300 K. The two states' parabolas cross 1.7 eV up, which is the classical barrier to capture without light. Any error in HSE06's gap passes into these energies. Stiff modes rule the phonons' mean energy, so the Huang–Rhys factor is a lower bound. The hole is taken from its band's edge, though by this method it first traps itself in this crystal, by 1.10 eV, which would lower the zero-phonon line by as much. In our tests in GaN, this method's emission peaks were 0.15 to 0.9 eV too low.", "At a charge of −1 the extra electrons spread widely from each of the search's usual starting structures that settled in PBEsol, whose conduction band lies too low. So four distorted starting structures were relaxed again at a k-point where that band lies 0.31 eV higher. None gave a settled structure with those electrons localised in the gap. A DX centre isn't ruled out.", "By this method an electron also traps itself in the perfect crystal, by 0.65 eV, so no more than the rest of its depth binds it to the defect.", "O₂ is taken as no richer than at 1000 K and 1 bar, and all else is at 0 K. With the Fermi level less than 3.47 eV above the valence-band top its energy is below zero, so it would form until it had pushed the Fermi level back."]}, "run_times": {"this_property": ["Our DFT code, r²SCAN single point, 5 runs: from 6 s (13 atoms, 80 k-points) to 73 s (104 atoms, 1 k-point, spin-polarised) on 4 vCPUs (Intel Xeon), summing to 3.0 min.", "Our DFT code, HSE06 single point with band energies (13 atoms, 108 k-points, bands at 3 k-points): 63 s on 16 vCPUs (AMD EPYC).", "Our DFT code, r²SCAN single point with band energies, 2 runs (13 atoms, 144 k-points): 9 s (bands at 4 k-points) and 13 s (bands at 18 k-points) on 4 vCPUs.", "Our DFT code, r²SCAN DFPT Γ-point phonons, permittivity and Born charges with their ground state (13 atoms, 108 k-points, further k-points of its own for the field's response): 40 s on 4 vCPUs (Intel Xeon 6975P-C).", "pydefect, finite-size charge corrections, 17 runs: 2 to 4 s each on 4 vCPUs (AMD EPYC), summing to 52 s.", "Its runs, timed or not, include those on the perfect crystal, and any on an element, but not those behind its hull of competing phases."]}}